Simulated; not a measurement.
{"formula": "YbSn", "space_group": "P4/mmm", "property": "surface energy and work function", "of": {"face": "(0 0 1)", "terminations": ["Yb, with Sn at 2.20 Å beneath it as cut", "Sn, with Yb at 2.20 Å beneath it as cut"]}, "method": {"name": "r²SCAN on a slab", "program": "dft", "known_error": "In our r²SCAN tests, work functions were 0.2 eV too low on average and up to 0.7 (37 faces of 16 crystals), and five elements' mean surface energies within 21% of measurement; compounds' are untested."}, "notes": ["The surface stress is rough: in our test on one face of a metal, it went from 0.8 to 1.9 N/m with the mesh and the thickness.", "The cut breaks 33.4 Yb–Sn (3.29 Å) bonds per nm², for the two new faces together.", "The slab's two sides differ, so its energy and stress are their means, and any pair of numbers is in the order of the terminations.", "The slab is bare and stoichiometric. A learned potential (PET-OMat) chose its cut and starting positions, from which r²SCAN relaxed it, with its middle held. A reconstruction may have been missed, and no other thickness was tried.", "The values leave out spin–orbit coupling.", "The remaining notes are on the crystal's structure and ground state.", "A real form can lie above another if it is made at high pressure or temperature. DFT can also misrank two forms, as r²SCAN puts rutile above anatase, and hcp Co above bcc.", "r²SCAN binds trivalent Yb too weakly, by about 0.6 eV for each Yb atom beyond its usual error, and divalent YbCl₂ by 0.4, in our tests against measurement. It also puts Yb's filled 4f levels too high, which narrows the gap of a compound of divalent Yb or closes it."], "caution": "The crystal's structure or ground state is in some doubt; see the notes after the results.", "values": {"mean_surface_energy_J_per_m2": 1.44, "work_function_eV": [3.55, 4.88], "mean_tensile_surface_stress_averaged_over_directions_N_per_m": 0.5, "outer_atoms_move_out_from_slab_middle_A": [{"Yb": -0.11}, {"Sn": 0.0}]}, "structure": {"cell": {"a": 3.461, "c": 4.408}, "sites": [["Yb", "1a", 0, 0, 0], ["Sn", "1d", 0.5, 0.5, 0.5]], "relaxed_in": "r²SCAN", "starting_structure": "a measured one from the Crystallography Open Database", "slab": {"atoms": 8, "thickness_A": 17.6, "surface_cell": {"a": 3.46, "b": 3.46, "gamma": 90.0}}}, "ground_state": {"method": "r²SCAN", "program": "dft", "energy_above_hull_meV_per_atom": 13, "magnetic_order": "none"}, "notes_on_the_results": {"notes": ["Another cut of this face gives 1.11 J/m².", "The remaining notes are on the crystal's structure and ground state.", "The crystal lies 13 meV per atom above another structure of this formula, one built by analogy with a form of CaSn, in space group Cmcm.", "Spin–orbit coupling takes the ground state's density of states at the Fermi level from 0.61 to 0.91 per eV per atom. So large a change may come from a sharp peak, and is then unreliable."]}, "run_times": {"this_property": ["The learned potential PET-OMat, first guess at the structure, which DFT may not use (2 atoms): 9 s on 4 vCPUs (AMD EPYC).", "The learned potential PET-OMat, screening and relaxations of candidate slabs, 3 runs (at most 112 atoms): from 23 s (1 face) to 77 s (12 faces) on 16 vCPUs (AMD EPYC), summing to 2.1 min.", "r²SCAN relaxation in a fixed cell, 3 runs (cell with vacuum): from 27 s (12 atoms, 77 k-points, 6 steps) to 56 s (16 atoms, 66 k-points, 5 steps) on 16 vCPUs (Intel Xeon), summing to 2.2 min.", "r²SCAN relaxation in a fixed cell (8 atoms, 121 k-points, cell with vacuum, 3 steps): 31 s on 4 vCPUs (Intel Xeon).", "r²SCAN single point, 3 runs (cell with vacuum): from 40 s (12 atoms, 160 k-points) to 65 s (20 atoms, 100 k-points) on 16 vCPUs (Intel Xeon), summing to 2.4 min.", "r²SCAN single point, 5 runs: from 13 s (2 atoms, 3,840 k-points) to 84 s (8 atoms, 256 k-points, cell with vacuum) on 4 vCPUs (Intel Xeon), summing to 3.7 min.", "Together these used 2.1 vCPU-hours.", "These runs were for 4 cuts of its faces together."]}}